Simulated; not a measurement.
{"formula": "Ti3Zn3O", "space_group": "Fd-3m", "property": "relaxed structure and formation energy", "method": {"name": "r²SCAN", "program": "dft", "known_error": "On alloys and other crystals with few anions or none in our tests, it missed measured formation enthalpies by 0.05 eV per atom and volumes by 1.5% on average. Its competing phases and elements may have used one too. Put on one zero, their energies agreed within 0.13 meV per atom in nine of ten, but about one magnetic run in fifty ended in another state."}, "notes": ["A learned potential took the relaxation's first steps, and DFT finished it. No distortion of lower symmetry was looked for, except any that an order of spins or orbitals brings, so the crystal may be unstable against one.", "The hull is built from a list of measured and predicted phases of these elements, in the same method. Most of those were relaxed by a learned potential and then loosely by DFT, which in a few left the potential's cell as it was.", "In our tests the cohesive energies of 22 transition metals missed by 0.4 eV per atom on average, and a compound carries its elements' errors in proportion.", "The states at the Fermi level are averaged over about 0.1 eV.", "A label such as Zn1 counts that element's sites, in the structure's order.", "The formation energy is relative to ω-Ti (lower in r²SCAN than its usual form), hcp Zn and O₂ molecules.", "Our list of phases has no other structure of this formula, so none was compared."], "caution": "Some of these results are doubtful; see the notes after them.", "values": {"formation_energy_eV_per_atom": -1.032, "energy_above_hull_meV_per_atom": 0, "cohesive_energy_eV_per_atom": 4.08, "band_gap_eV": 0.0, "states_at_fermi_level_per_eV_per_atom": 0.63, "unenhanced_sommerfeld_coefficient_mJ_per_K2_per_mol_of_atoms": 1.48, "density_g_per_cm3": 6.38, "volume_Å3_per_atom": 13.22, "magnetic_order": "none", "list_of_orders": [{"order": "parallel spins", "energy_meV_per_magnetic_atom": -0.6}, {"order": "no moments", "energy_meV_per_magnetic_atom": 0}], "dimensions_of_bonding": 3, "is_polar": false, "nearest_neighbours_Å": {"Ti–O": 2.11, "Zn–Zn": 2.47}, "neighbours": {"Ti": "2 O at 2.11 Å (145° apart), 6 Zn (2 at 2.68, 2 at 3.00 and 2 at 3.01 Å) and 8 Ti (4 at 2.91 and 4 at 3.06 Å)", "Zn1": "6 Zn at 2.47 Å and 6 Ti at 3.00 Å [icosahedron]", "Zn2": "6 Zn (3 at 2.47 and 3 at 2.72 Å) and 6 Ti (3 at 2.68 and 3 at 3.01 Å)", "O": "6 Ti at 2.11 Å [OTi₆ octahedron]"}, "lowest_mixture_of_other_formulas": [{"formula": "TiZn2", "space_group": "P6_3/mmc", "share_of_atoms": 0.429, "formation_energy_eV_per_atom": -0.29, "structure_is_from": "the Materials Project"}, {"formula": "Ti3Zn2O", "space_group": "P4_132", "share_of_atoms": 0.429, "formation_energy_eV_per_atom": -1.151, "structure_is_from": "Alexandria"}, {"formula": "TiO", "space_group": "P-62m", "share_of_atoms": 0.143, "formation_energy_eV_per_atom": -2.804, "structure_is_from": "the Materials Project"}], "energy_above_that_mixture_meV_per_atom": -14}, "structure": {"origin_choice": 2, "cell": {"a": 11.398}, "sites": [["Ti", "48f", 0.4446, 0.125, 0.125], ["Zn", "16c", 0, 0, 0], ["Zn", "32e", 0.2093, 0.2093, 0.2093], ["O", "16d", 0.5, 0.5, 0.5]], "relaxed_in": "r²SCAN", "before_relaxation": {"source": "a calculated one from the Alexandria database", "space_group": "Fd-3m", "origin_choice": 2, "cell": {"a": 11.509}, "sites": [["Ti", "48f", 0.4454, 0.125, 0.125], ["Zn", "16c", 0, 0, 0], ["Zn", "32e", 0.21, 0.21, 0.21], ["O", "16d", 0.5, 0.5, 0.5]]}}, "notes_on_the_results": {"notes": ["The relaxed crystal is itself among the listed phases, one from Alexandria.", "This is the lowest state found from nine collinear starts. The list's distances and energies, per Ti, are from rougher runs with fewer k-points, on the structure relaxed from parallel spins. With the two compared states relaxed and with the full k-points, the lowest of them loses its moments."]}, "run_times": {"relaxation_and_ground_state": ["The learned potential PET-MAD, first guess at the structure, which DFT may not use (28 atoms): 13 s on 4 vCPUs (Intel Xeon).", "r²SCAN single point, 4 runs (28 atoms): from 12 s (5×5×5 k-mesh, light settings) to 24 s (6×6×6 k-mesh) on 4 vCPUs (AMD EPYC), summing to 69 s.", "r²SCAN single point, 13 runs (spin-polarised): from 10 s to 48 s (both of those: 28 atoms, 5×5×5 k-mesh, light settings) on 16 vCPUs (AMD EPYC), summing to 5.2 min.", "r²SCAN relaxation (28 atoms, 5×5×5 k-mesh, 4 steps): 11 s on 16 vCPUs (AMD EPYC).", "r²SCAN single point with band energies (28 atoms, 5×5×5 k-mesh, bands at 29 k-points): 13 s on 16 vCPUs (AMD EPYC).", "Together these used 96 vCPU-minutes."]}}